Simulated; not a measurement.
{"material": "amorphous Ge₁₅P₁₂Se₇₃", "nominal_atomic_percent": {"Ge": 15.0, "P": 12.0, "Se": 73.0}, "how_its_cells_were_made": "A learned potential (a NEP) cooled 6 melts of about 100 atoms (starting temperature 1200 K) at 0.7 K/ps, under 0.3 GPa, and another, PET-MAD, annealed them. VASP, in r²SCAN+rVV10 without spin, then relaxed each glass's atoms and volume at 0 K. The melts were cooled under a load, which was chosen to bring six trial glasses near their measured densities. So fast a quench leaves more disorder than a real glass has, and the composition may really crystallise or unmix.", "cell": "Number 5 of 6. One cell's values scatter about the glass's.", "atoms_in_the_cell": {"Ge": 15, "P": 12, "Se": 73}, "structure": {"method": "A learned potential's quench, last relaxed in r²SCAN+rVV10 by our DFT code.", "cubic_cell_side_angstrom": 14.324, "positions_angstrom": {"Ge": [[13.71, 6.14, 1.8], [6.9, 7.54, 10.3], [6.82, 6.34, 3.84], [3.65, 1.31, 9.1], [6.81, 12.21, 12.93], [0.5, 11.31, 4.48], [12.92, 8.96, 3.95], [9.7, 11.77, 1.08], [2.72, 7.15, 12.85], [2.3, 3.36, 11.87], [0.03, 3.09, 0.35], [1.15, 3.75, 8.64], [8.54, 1.23, 4.87], [11.68, 1.95, 12.26], [8.18, 4.62, 10.42]], "P": [[4.39, 12.45, 10.41], [13.31, 8.32, 11.96], [3.02, 11.19, 2.21], [12.47, 11.76, 12.74], [12.01, 2.83, 8.95], [4.27, 9.93, 4.8], [0.68, 9.62, 11.24], [13.87, 8.14, 8.23], [5.9, 7.88, 6.67], [8.33, 2.96, 13.0], [8.79, 8.67, 2.11], [6.0, 0.34, 2.59]], "Se": [[13.34, 4.32, 7.75], [13.02, 4.96, 14.16], [9.75, 5.67, 9.01], [13.29, 4.64, 3.61], [9.28, 0.37, 6.96], [2.56, 13.71, 9.97], [4.53, 5.79, 3.54], [14.07, 0.13, 6.6], [6.41, 9.81, 5.54], [3.06, 10.28, 6.79], [4.48, 11.95, 3.85], [1.13, 12.42, 2.44], [6.5, 9.08, 8.53], [5.99, 8.18, 12.46], [2.87, 9.02, 11.31], [9.23, 7.55, 10.72], [1.76, 6.36, 1.77], [5.33, 13.83, 11.99], [0.24, 10.17, 9.09], [7.72, 6.59, 6.01], [8.27, 5.01, 2.5], [8.53, 12.41, 6.55], [9.07, 11.97, 10.42], [0.53, 11.4, 12.56], [5.8, 11.07, 0.42], [8.84, 13.2, 13.41], [6.65, 2.69, 5.15], [7.18, 10.64, 11.17], [5.04, 1.06, 4.53], [2.15, 5.94, 6.34], [12.51, 13.1, 7.77], [9.47, 9.96, 3.66], [13.44, 1.12, 13.64], [0.65, 2.34, 10.53], [12.6, 8.25, 1.67], [1.82, 8.26, 0.4], [12.42, 11.25, 4.32], [7.92, 13.76, 3.42], [0.52, 3.13, 2.71], [9.65, 11.27, 8.26], [3.73, 4.48, 5.31], [8.11, 2.23, 10.88], [4.86, 6.25, 13.23], [5.81, 0.71, 8.28], [10.15, 3.37, 7.81], [11.86, 8.81, 7.33], [12.22, 11.52, 0.59], [0.91, 8.97, 4.45], [9.97, 6.63, 2.24], [12.85, 1.83, 5.6], [13.15, 7.02, 10.14], [4.35, 2.81, 10.85], [10.95, 0.23, 10.76], [11.72, 3.94, 11.0], [6.36, 2.19, 13.84], [5.63, 12.7, 8.54], [8.88, 9.59, 0.07], [3.74, 12.33, 0.38], [1.4, 5.55, 11.7], [11.77, 7.46, 5.42], [11.72, 9.9, 11.53], [6.63, 8.15, 2.27], [2.49, 2.31, 7.27], [8.59, 5.21, 12.71], [2.41, 5.81, 8.67], [10.1, 2.14, 14.09], [6.44, 2.49, 1.86], [10.19, 2.49, 3.68], [11.8, 0.8, 3.7], [2.37, 2.82, 14.15], [1.83, 12.19, 6.3], [12.9, 13.4, 10.03], [6.07, 5.42, 9.69]]}}, "density": {"method": "The volume that VASP's r²SCAN+rVV10 gave after the learned potential's quench.", "known_error": "It was about 4% under the measured density in 32 chalcogenide glasses and films.", "g_per_cm3": 4.08}, "thermal_conductivity": {"method": "Calculated by the harmonic theory of Allen and Feldman, in r²SCAN+rVV10 without spin, by our plane-wave PAW DFT code. That relaxed the cell's atoms again at its volume, to 0.003 eV/Å, and found its force constants by perturbation theory, at 300 eV and Γ. They were interpolated to 4×4×4 wavevectors, with the long-ranged forces of the Born charges. A mode's diffusivity sums its couplings to the others by the heat flux, and we gave that sum's delta function a Gaussian's standard deviation of 0.41 meV, which is four spacings of the lower half of the modes. The modes have Bose–Einstein statistics, and the structure is frozen at every temperature. Anharmonicity, the long free paths of sound waves, any electrons' heat and a film's interfaces are left out.", "known_error": "It usually reads low, and it failed its check on changes. For about 35 chalcogenide glasses and films at room temperature, it gave a median of about 0.75 of the measured value, and 0.6 to 1.15 for eight in ten. Most bulk selenides read about 0.7, as did Ge₂Sb₂Te₅, the best-measured film, while one laboratory's films and two Te-rich glasses mostly read high. It followed the changes among bulk Ge–Ga–Se glasses, but among like tellurides it did worse than assuming none. Other temperatures are unchecked, and many such glasses soften or crystallise below 600 K.", "cautions": ["Some of these results are doubtful; see the notes after them."], "at_300_k_w_per_m_k": 0.137, "along_x_y_and_z_at_300_k_w_per_m_k": [0.143, 0.117, 0.15], "by_temperature_w_per_m_k": {"100 K": 0.124, "150 K": 0.131, "200 K": 0.134, "250 K": 0.136, "300 K": 0.137, "400 K": 0.138, "500 K": 0.138, "600 K": 0.138}, "notes_on_the_results": {"cautions": ["In this cell, some interpolated modes away from Γ are imaginary, and are left out."]}}, "dielectric_response": {"method": "Perturbation theory in r²SCAN+rVV10 by our DFT code, on one shifted k-point, with the ions' part from the harmonic modes at Γ. One soft mode can dominate that part in a cell.", "known_error": "These weren't checked against measurements, and defect levels in a quenched cell's gap can inflate them. In 99 chalcogenide cells the electronic constant was a median 6% above that of a method in VASP, and the static one 9%.", "electronic_dielectric_constant": 7.06, "static_dielectric_constant": 10.3, "mean_born_charges_e": {"Ge": 2.34, "P": 1.35, "Se": -0.7}}, "run_times": ["r²SCAN+rVV10 relaxation, perturbation theory with a field and Allen–Feldman sums in our DFT code (100 atoms): 1,005 s on 16 vCPUs (AMD EPYC)."]}